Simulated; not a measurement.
{"formula": "Na2PbVCl6", "space_group": "R3", "property": "Bader charges", "method": {"name": "r²SCAN+U+rVV10 (U = 1 eV on V), with Bader's analysis of the density", "program": "our DFT code", "known_error": "In our tests on over 100 crystals, our DFT code's and VASP's mean charges of an element differed by 0.01 e in the median, and by about 0.3 e at most, in perchlorates, where our DFT code's match a calculation with all the electrons."}, "notes": ["A Bader charge is not an oxidation state: in a salt it's usually smaller, and in an alloy it also counts how the atoms share the space.", "Our own script averages the atoms' charges, and gives any maximum of the density on a bond between two like atoms of a non-metal or metalloid to those atoms.", "The values leave out spin–orbit coupling.", "The remaining notes are on the crystal's structure and ground state.", "In our tests on five chlorides and bromides, the gap in r²SCAN with a U was up to 1.5 eV too narrow.", "With spin–orbit coupling a gap in r²SCAN+U+rVV10 is usually too narrow, so it needn't be nearer the real one than the gap without.", "r²SCAN+U+rVV10 can choose the wrong magnetic order, or give one to a crystal that really has none."], "caution": "The crystal's structure or ground state is in some doubt; see the notes after the results.", "values": {"mean_charges_e": {"Na": 0.88, "Pb": 1.33, "V": 1.46, "Cl": -0.76}, "mean_basin_volumes_Å3": {"Na": 9.1, "Pb": 24.2, "V": 11.7, "Cl": 32.1}}, "structure": {"cell": {"a": 6.842, "c": 18.42}, "sites": [["Na", "3a", 0, 0, 0], ["Na", "3a", 0, 0, 0.489], ["Pb", "3a", 0, 0, 0.1953], ["V", "3a", 0, 0, 0.6862], ["Cl", "9b", 0.0125, 0.3668, 0.4257], ["Cl", "9b", 0.0408, 0.6583, 0.268]], "relaxed_in": "r²SCAN+U+rVV10 (U = 1 eV on V)", "starting_structure": "a calculated one from the Alexandria database"}, "ground_state": {"method": "r²SCAN+U+rVV10", "program": "our DFT code", "energy_above_hull_meV_per_atom": 51, "magnetic_order": "ferromagnetic", "kind_of_order_is_decided_in_this_method": false}, "notes_on_the_results": {"notes": ["The remaining notes are on the crystal's structure and ground state.", "The magnetic order is undecided, since the lowest states are too close to rank with confidence.", "The gap depends on the order: in r²SCAN+U+rVV10 and on the same k-points, another state, with opposed spins and no net moment, has a gap that is 0.20 eV wider."]}, "run_times": {"this_property": ["Our DFT code, r²SCAN+U+rVV10 single point with Bader charges (10 atoms, 196 k-points, spin-polarised): 43 s on 16 vCPUs (Intel Xeon)."]}}